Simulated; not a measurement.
{"material": "AlN with Lu on 16.7% of the cation sites, as a (0001) film at -2% biaxial strain", "series": ["AlN with 8 X on cation sites, in a cell of 48 formula units, as a film at -2% strain: the element X changes", "AlN with n Lu on cation sites, in a cell of 48 formula units, as a film at -2% strain: the number n changes", "AlN with 8 Lu on cation sites, in a cell of 48 formula units, as a film: the strain changes"], "method": "Plane-wave PAW DFT in our DFT code, with static nuclei, in a neutral periodic cell of 48 formula units, Al40Lu8N48. Structures were searched with the learned potential PET-MAD, which also proposed the steps, and relaxed on r²SCAN+rVV10's forces at the k-point (¼, ¼, ¼). Values in r²SCAN, PBEsol and LDA are each relaxed again in that functional, on its own lattice, and HSE06's are single points on the r²SCAN+rVV10 structures. Energies, gaps and charges are taken on four k-points that include Γ, after a search for lower electronic states, which also tries spin in the main method, and in the others if the gap is narrow. A gap is between the last filled and the first empty level there, a defect's included. The smooth cutoff is centred at 570 eV, or 510 eV in HSE06. The film is a bulk cell with no surfaces, whose plane is held at this strain from the same composition's stress-free wurtzite phase (positive is tensile). Its height is free. The cations are in one fixed quasi-random arrangement. Coordinations are Hoppe's effective ones, with their weighted bond lengths. The layered structure is the wurtzite's own cell, relaxed with each column's mean buckling held at zero, so it needn't be a minimum. Two cells' levels are lined up by the mean electrostatic potential at their N atoms. There is no vibrational, surface or interface energy.", "known_errors": ["The checks against measurements give mean differences, for r²SCAN+rVV10 unless another method is named. Our marks were set beforehand. A value's is in brackets, and changes between compositions or stresses have to be within 50% of their size, with 80% going the right way.", "The lattice constant a, against AlScN and GaScN films: 0.8% off on 13 values (mark 1%); the changes are 31% off; 9 of 9 go the right way. This met our marks.", "The ratio c/a, against AlScN, AlBN, GaScN and ZnMgO films: 0.9% off on 20 values (mark 1.5%); the changes are 33% off; 12 of 12 go the right way. This met our marks.", "The HSE06 gap, against AlScN, AlBN, AlYN and ZnMgO films: 12% off on 13 values (mark 10%); the changes are 39% off; 7 of 8 go the right way. This missed our marks.", "The dopant's share past which rock salt is lower than wurtzite, against where it first appears in films: 33% off on 4 values (mark 25%). This missed our marks. It's 49% against 35 to 40% in AlScN, 37% against 58% in ZnMgO, and 19% against 30% in AlCrN.", "Other dopants weren't checked, nor the effects of vacancies or strain.", "VASP's r²SCAN+rVV10 differs by 1% on 7 energies (of 339 meV per formula unit on average).", "In undoped crystals, on 33 energies (of 350 meV per formula unit on average), the differences from the RPA are 3% for r²SCAN+rVV10, 5% for r²SCAN, 9% for PBEsol, 6% for LDA and 4% for HSE06.", "A doped cell's stress-free phases are searched twice, the second time harder. So a lower form may remain.", "Another quasi-random arrangement of the dopants changed 36 energies between phases by 5% on average, and 27 meV per formula unit at most."], "energy_over_the_wurtzite_phase_meV_per_formula_unit": {"layered hexagonal (held flat)": {"r²SCAN+rVV10": 536.3, "r²SCAN": 537.0, "PBEsol": 493.8, "LDA": 507.0, "HSE06": 537.9, "methods_agree_on_the_sign": "yes"}}, "lowest_of_these": {"r²SCAN+rVV10": "wurtzite", "r²SCAN": "wurtzite", "PBEsol": "wurtzite", "LDA": "wurtzite", "HSE06": "wurtzite"}, "changes": {"from": "AlN with Lu on 16.7% of the cation sites, as a (0001) film at 0% biaxial strain", "the layered hexagonal (held flat) phase's energy over the wurtzite phase's, in meV per formula unit": {"r²SCAN+rVV10": 154.9, "r²SCAN": 150.3, "PBEsol": 153.6, "LDA": 161.2, "HSE06": 150.5, "methods_agree_on_the_sign": "yes"}, "the wurtzite phase's gap, in eV": {"r²SCAN+rVV10": 0.12, "r²SCAN": 0.12, "PBEsol": 0.1, "LDA": 0.1, "HSE06": 0.12, "methods_agree_on_the_sign": "yes"}, "the wurtzite phase's last filled and first empty levels, in eV": {"HSE06": [-0.01, 0.11]}}, "phases": {"wurtzite": {"search": "PET-MAD relaxed 17 starts, of which 17 kept this phase, and r²SCAN+rVV10 refined 1.", "r²SCAN+rVV10": {"a_A": 3.143, "c_A": 5.129, "c_over_a": 1.632, "mean_u": 0.3791, "least_and_most_buckling_of_a_column_A": [0.34, 0.72], "volume_per_cation_site_A3": 21.94, "by_element": {"Al": {"coordination": 4.0, "bond_A": 1.887, "bader_charge_e": 2.5}, "Lu": {"coordination": 4.0, "bond_A": 2.131, "bader_charge_e": 1.92}, "N": {"coordination": 3.8, "bond_A": 1.905, "bader_charge_e": -2.4}}, "mean_stress_in_the_plane_GPa": -8.0}, "r²SCAN": {"a_A": 3.147, "c_A": 5.137}, "PBEsol": {"a_A": 3.15, "c_A": 5.136}, "LDA": {"a_A": 3.125, "c_A": 5.093}, "gap_eV": {"r²SCAN+rVV10": 4.27, "r²SCAN": 4.29, "PBEsol": 3.61, "LDA": 3.85, "HSE06": 5.04}}, "layered hexagonal (held flat)": {"r²SCAN+rVV10": {"a_A": 3.143, "c_A": 4.715, "c_over_a": 1.5, "mean_u": 0.5, "least_and_most_buckling_of_a_column_A": [0.0, 0.0], "volume_per_cation_site_A3": 20.17, "by_element": {"Al": {"coordination": 3.2, "bond_A": 1.789, "bader_charge_e": 2.51}, "Lu": {"coordination": 4.2, "bond_A": 2.09, "bader_charge_e": 1.9}, "N": {"coordination": 3.0, "bond_A": 1.806, "bader_charge_e": -2.41}}, "mean_stress_in_the_plane_GPa": -40.9}, "r²SCAN": {"a_A": 3.147, "c_A": 4.756}, "PBEsol": {"a_A": 3.15, "c_A": 4.675}, "LDA": {"a_A": 3.125, "c_A": 4.611}, "gap_eV": {"r²SCAN+rVV10": 2.82, "r²SCAN": 2.91, "PBEsol": 2.25, "LDA": 2.15, "HSE06": 3.56}, "last_filled_and_first_empty_levels'_shifts_from_the_wurtzite_phase_eV": {"HSE06": [1.31, -0.17]}}}, "r²SCAN+rVV10_structure_of_the_wurtzite_phase": {"cell_A": [[9.429, 0.0, 0.0], [0.0, 10.887, 0.0], [0.0, 0.0, 10.258]], "fractional_positions": {"Al": "0.0021 0.0005 0.9990; 0.1631 0.2474 0.9980; 0.9980 0.1625 0.2473; 0.1618 0.4092 0.2461; 0.9937 0.0001 0.4995; 0.1567 0.2507 0.4971; 0.9974 0.1661 0.7489; 0.1612 0.4099 0.7530; 0.0066 0.5033 0.9949; 0.1588 0.7544 0.0035; 0.0030 0.6735 0.2483; 0.1591 0.9241 0.2465; 0.9953 0.5003 0.5068; 0.1552 0.7562 0.4997; 0.9963 0.6678 0.7493; 0.1571 0.9206 0.7538; 0.3289 0.9992 0.0000; 0.4991 0.2509 0.0052; 0.3296 0.1727 0.2445; 0.5072 0.4034 0.2482; 0.5057 0.2454 0.4933; 0.3290 0.1604 0.7525; 0.3295 0.4911 0.0133; 0.4994 0.7518 0.9986; 0.5026 0.9257 0.2534; 0.5078 0.7542 0.5088; 0.5005 0.9193 0.7505; 0.8338 0.2521 0.9934; 0.6705 0.1618 0.2550; 0.6740 0.9975 0.5006; 0.8336 0.2489 0.5058; 0.6681 0.1634 0.7433; 0.8393 0.4179 0.7518; 0.6664 0.5006 0.9982; 0.8420 0.7497 0.9953; 0.8401 0.9191 0.2539; 0.6748 0.4999 0.5106; 0.8354 0.7493 0.5067; 0.6744 0.6716 0.7515; 0.8393 0.9153 0.7464", "Lu": "0.3308 0.0042 0.4957; 0.5044 0.4032 0.7529; 0.3296 0.6712 0.2389; 0.3306 0.4936 0.4846; 0.3269 0.6713 0.7558; 0.6688 0.0020 0.9977; 0.8428 0.4137 0.2507; 0.6697 0.6730 0.2513", "N": "0.9979 0.0037 0.1849; 0.1592 0.2465 0.1834; 0.9947 0.1639 0.4369; 0.1360 0.4078 0.4280; 0.9978 0.0046 0.6858; 0.1636 0.2457 0.6875; 0.9985 0.1655 0.9350; 0.1668 0.4121 0.9397; 0.0226 0.5146 0.1774; 0.1488 0.7673 0.1834; 0.9965 0.6634 0.4377; 0.1449 0.9139 0.4291; 0.0033 0.5008 0.6936; 0.1437 0.7631 0.6833; 0.0039 0.6657 0.9335; 0.1649 0.9178 0.9405; 0.3312 0.0048 0.1942; 0.5049 0.2392 0.1896; 0.3292 0.1917 0.4274; 0.5282 0.4072 0.4356; 0.3272 0.9952 0.7048; 0.4960 0.2213 0.6747; 0.3329 0.1674 0.9414; 0.4962 0.4170 0.9596; 0.3353 0.4744 0.2017; 0.5027 0.7752 0.1759; 0.3325 0.6887 0.4551; 0.5185 0.9117 0.4367; 0.3187 0.4887 0.6903; 0.5170 0.7587 0.6912; 0.3284 0.6613 0.9734; 0.4826 0.9102 0.9321; 0.6721 0.9994 0.2070; 0.8321 0.2316 0.1779; 0.6727 0.1630 0.4415; 0.8341 0.4148 0.4610; 0.6716 0.9976 0.6926; 0.8332 0.2508 0.6916; 0.6632 0.1878 0.9256; 0.8378 0.4200 0.9420; 0.6558 0.4929 0.1787; 0.8511 0.7614 0.1794; 0.6691 0.6645 0.4606; 0.8350 0.9123 0.4419; 0.6829 0.5083 0.6947; 0.8365 0.7515 0.6908; 0.6688 0.6690 0.9416; 0.8523 0.9093 0.9290"}}, "run_times": ["one phase's search with PET-MAD, and its r²SCAN+rVV10 relaxations in our DFT code (96 atoms): 242 s on 4 vCPUs (AMD EPYC).", "one phase's search with PET-MAD, and its r²SCAN+rVV10 relaxations in our DFT code (96 atoms): 133 s on 8 vCPUs (AMD EPYC).", "one phase's r²SCAN+rVV10 relaxations in our DFT code as a clamped film, with starts and steps from PET-MAD (96 atoms): 219 s on 8 vCPUs (Intel Xeon).", "one route's r²SCAN+rVV10 relaxations and elastic bands in our DFT code, with starts and steps from PET-MAD (96 atoms): 1,180 s on 8 vCPUs (Intel Xeon).", "r²SCAN+rVV10 single points in our DFT code, with a search for lower electronic states and Bader charges (96 atoms): 520 s on 8 vCPUs (Intel Xeon).", "the phases, bands and saddle relaxed again in r²SCAN, in our DFT code, with steps from PET-MAD (96 atoms): 511 s on 8 vCPUs (Intel Xeon).", "r²SCAN single points in our DFT code, with a search for lower electronic states (96 atoms): 87 s on 8 vCPUs (Intel Xeon).", "the phases, bands and saddle relaxed again in PBEsol, in our DFT code, with steps from PET-MAD (96 atoms): 495 s on 8 vCPUs (Intel Xeon).", "PBEsol single points in our DFT code, with a search for lower electronic states (96 atoms): 157 s on 8 vCPUs (Intel Xeon).", "the phases, bands and saddle relaxed again in LDA, in our DFT code, with steps from PET-MAD (96 atoms): 482 s on 8 vCPUs (Intel Xeon).", "LDA single points in our DFT code, with a search for lower electronic states (96 atoms): 68 s on 8 vCPUs (Intel Xeon).", "HSE06 single points in our DFT code, with a search for lower electronic states (96 atoms): 26 s on one H100."]}